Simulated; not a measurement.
{"formula": "KCr(CO3)2", "space_group": "R-3", "property": "refractive index and optical absorption", "method": {"name": "r²SCAN+U by independent particles, moved to HSE06's gap, without excitons, local fields, phonons or spin–orbit coupling", "program": "dft", "known_error": "We have no test on magnets, and in our tests on 54 other crystals with direct gaps over 1.2 eV, it missed the refractive index measured below the gap by 3% on average."}, "notes": ["In a magnet one shift for all transitions is crude, and those within an ion's own shell, which colour many such crystals, are missing.", "The onsets share the error of HSE06's gap. In our tests on 44 magnetic insulators of 3d metals, HSE06 missed the measured gap, mostly an edge of absorption, by 0.7 eV on average, and was usually too wide.", "Coordinates of k are in the reciprocal axes of the conventional cell.", "The remaining notes are on the crystal's structure and ground state.", "In our tests on oxides, the gap in r²SCAN with a U missed measured ones by 0.5 eV on average, and was about as often too wide as too narrow.", "r²SCAN+U can choose the wrong magnetic order, or give one to a crystal that really has none."], "caution": "The crystal's structure or ground state is in some doubt; see the notes after the results.", "values": {"refractive_index_at_long_wavelengths": 1.71, "electronic_permittivity": 2.93, "refractive_index_at_589_nm": 1.74, "refractive_index_at_589_nm_by_polarisation": {"across c": 1.82, "along c": 1.57}, "birefringence_at_long_wavelengths": 0.224, "birefringence_at_589_nm": 0.243, "abbe_number": 35, "onset_of_direct_absorption_at_1_per_μm_eV": 4.82, "onset_above_band_gap_eV": 0.09, "onset_of_direct_absorption_at_10_per_μm_eV": 4.89, "direct_absorption_at_589_nm_per_μm": 0, "efficiency_of_an_ideal_solar_cell_0.5_μm_thick_by_direct_absorption_percent": 0.0}, "structure": {"cell": {"a": 4.78, "c": 18.161}, "sites": [["K", "3a", 0, 0, 0], ["Cr", "3b", 0, 0, 0.5], ["C", "6c", 0, 0, 0.2272], ["O", "18f", 0.0442, 0.4252, 0.896]], "relaxed_in": "r²SCAN+U (U = 1 eV on Cr)", "starting_structure": "a calculated one, made by putting other elements into a structure from the Materials Project or the Crystallography Open Database and relaxing it with the learned potential PET-OMat"}, "ground_state": {"method": "r²SCAN+U", "program": "dft", "energy_above_hull_meV_per_atom": 0, "magnetic_order": "ferromagnetic", "kind_of_order_is_decided_in_this_method": false}, "notes_on_the_results": {"notes": ["Every transition is moved up by 1.49 eV, which makes the least direct gap 4.81 eV, as in HSE06. The band gap in HSE06 is 4.73 eV, and without phonons nothing is absorbed between the two.", "The transition across r²SCAN+U's least direct gap, at the zone-boundary point k = (0.5, 0, 0.5), is forbidden or nearly so: its Kane energy 2|p|²/m is under 0.01 eV. The first transition at that point whose mean Kane energy is 1 eV or more lies 2.40 eV higher. But absorption is strong just above that gap, so the transition across the least direct gap doesn't describe the edge.", "The polarisations' onsets lie close together: their spread, from where one reaches 1 per μm to where all do, is 0.01 eV.", "Up to 12 eV, the mean ε₂, smoothed by 0.1 eV, has peaks of 1.4 at 5.2 eV, 3.2 at 7.7 eV and 1.9 at 9.8 eV.", "The remaining notes are on the crystal's structure and ground state.", "The magnetic order is undecided, since the lowest states are too close to rank with confidence."]}, "run_times": {"this_property": ["HSE06 single point with band energies (10 atoms, 49 k-points, bands at 4 k-points, spin-polarised): 24 s on 16 vCPUs (Intel Xeon).", "r²SCAN+U single point with independent-particle optics (10 atoms, 400 k-points, 68 bands, k·p interpolation between the k-points, spin-polarised): 28 s on 16 vCPUs (Intel Xeon).", "r²SCAN+U single point with independent-particle optics (10 atoms, 400 k-points, 1 k-point for the optics, 21 empty bands, spin-polarised): 15 s on 16 vCPUs (Intel Xeon).", "Together these used 18 vCPU-minutes."]}}